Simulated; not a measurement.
{"formula": "MgCd3S4", "space_group": "P-43m", "property": "orbital make-up of the electronic states", "method": {"name": "r²SCAN+rVV10, with Löwdin's projections of the states", "program": "our DFT code", "known_error": "In our tests on 61 crystals, our DFT code and VASP agreed within 0.05 eV on a centre and 1 point on a share nine times in ten, but another choice of orbitals often changes a share by 10 to 60% of itself, and typically moves a centre by 0.1 eV, or by 0.3 for an early metal's d and 0.7 for a metal's p."}, "notes": ["Our DFT code projects the states on free atoms' orbitals, made orthogonal by Löwdin's method, and our own script averages over energy, so counts and shares are approximate.", "A shell's centre is the mean energy of the middle 80% of its filled states, over all its element's atoms, and its marks are the means around their 10% and 90% points. Its count includes its share of the bonds, so a formally empty shell has one too.", "In our tests against measurement (in arXiv:1505.05245 and arXiv:2007.11150), r²SCAN put the d states of Zn and Cd 1.6 to 3.2 eV too high.", "Energies are from the valence-band top, and states are counted down to −17 eV. A shell may have gaps between its marks, so its centre is a mean and needn't be a level. Weight in a distant band can pull a mark far out, and the centre too.", "The shares of the highest filled and the lowest empty state are means over any states that are degenerate with them. Those within 0.3 eV can differ, since a flatter band nearby can outweigh that state.", "The remaining notes are on the crystal's structure and ground state.", "The gap in r²SCAN+rVV10 is typically 20 to 30% too narrow, by our tests."], "caution": "Some of these results are doubtful; see the notes after them.", "values": {"filled_shells": {"Cd 4d": {"electrons_per_atom": 10.0, "centre_eV": -7.34, "lower_mark_eV": -7.6, "upper_mark_eV": -6.8}, "S 3p": {"electrons_per_atom": 5.3, "centre_eV": -1.83, "lower_mark_eV": -4.2, "upper_mark_eV": -0.5}}, "shares_within_0.3_eV_of_the_valence_band_top_percent": {"S 3p": 92, "Cd 4d": 6, "the rest": 2}, "shares_within_0.3_eV_of_the_conduction_band_bottom_percent": {"S 3p": 8, "the rest": 91}, "shares_of_the_highest_filled_state_percent": {"S 3p": 92, "Cd 4d": 6, "the rest": 2}, "shares_of_the_lowest_empty_state_percent": {"S 3p": 2, "the rest": 98}}, "structure": {"cell": {"a": 5.798}, "sites": [["Mg", "1a", 0, 0, 0], ["Cd", "3c", 0, 0.5, 0.5], ["S", "4e", 0.2435, 0.2435, 0.2435]], "relaxed_in": "r²SCAN+rVV10", "starting_structure": "a calculated one from the Alexandria database"}, "ground_state": {"method": "r²SCAN+rVV10", "program": "our DFT code", "energy_above_hull_meV_per_atom": 17, "magnetic_order": "none"}, "notes_on_the_results": {"notes": ["The rest of the states lies in shells that aren't named, such as most elements' outer s, or in no orbital, as between the atoms. At the conduction-band bottom it is so large that the named shells are a poor description. Most metals' empty p shells aren't projected on, so their neighbours' counts and shares take in part of that weight."]}, "run_times": {"this_property": ["Our DFT code, r²SCAN+rVV10 single point with density of states (8 atoms, 5×5×5 k-mesh, 10×10×10 k-mesh for the density of states): 8 s on 16 vCPUs (AMD EPYC)."]}}